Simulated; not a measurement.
{"formula": "Sr2SnO4", "space_group": "Pbam", "property": "band gap under pressure", "method": {"name": "r²SCAN, from cells of slightly less and more volume with the shape and atoms relaxed, at 0 K", "program": "dft", "known_error": "In our tests of r²SCAN on nine mostly stiff crystals without moments, the gap's dE/d ln V was on average 1.0 eV from the measured one and its dE/dP 7 meV per GPa, though a soft crystal's error per GPa can be many times that."}, "notes": ["The slopes leave out spin–orbit coupling, which can change them.", "The remaining notes are on the crystal's structure and ground state.", "The gap in r²SCAN is typically 20 to 30% too narrow, by our tests."], "structure": {"cell": {"a": 6.088, "b": 10.101, "c": 3.371}, "sites": [["Sr", "4g", 0.0705, 0.3199, 0], ["Sn", "2b", 0, 0, 0.5], ["O", "4g", 0.2133, 0.0499, 0], ["O", "4h", 0.1289, 0.8154, 0.5]], "relaxed_in": "r²SCAN", "starting_structure": "a calculated one from the Alexandria database"}, "values": {"gap_slope_with_pressure_meV_per_GPa": 43.8, "gap_slope_with_log_volume_eV": -5.08, "least_direct_gap_slope_with_log_volume_eV": -4.99, "hydrostatic_bulk_modulus_GPa": 116}, "measured": ["Measured on Sr2SnO4 (I4/mmm): bulk modulus 122 GPa (powder, synchrotron XRD in a diamond anvil cell)."], "ground_state": {"method": "r²SCAN", "program": "dft", "energy_above_hull_meV_per_atom": 36, "band_gap_eV": 3.1, "band_gap_with_spin_orbit_eV": 3.1, "magnetic_order": "none"}, "notes_on_the_results": {"notes": ["With 2% less and more volume (steps of 0.02 in ln V), and the shape and atoms relaxed, the pressure changes by +2.42 and −2.22 GPa, which is a bulk modulus of 116 GPa. Each 1% of volume changes a by 0.30%, b by 0.38% and c by 0.32%.", "The r²SCAN gap changes by +102 meV when squeezed and by −101 meV when stretched, so dE/d ln V is −5.08 eV and dE/dP is 43.8 meV per GPa.", "The least direct gap changes by +100 meV when squeezed and by −100 meV when stretched, so its dE/d ln V is −4.99 eV and its dE/dP is 43.0 meV per GPa.", "The remaining notes are on the crystal's structure and ground state.", "The crystal lies 36 meV per atom above another structure of this formula, one from the Materials Project in space group P4_2/ncm."]}, "run_times": {"this_property": ["r²SCAN relaxation in a fixed cell, 8 runs (14 atoms, 180 k-points): from 8 s (1 step) to 14 s (4 steps) on 16 vCPUs (AMD EPYC), summing to 90 s.", "r²SCAN single point with band energies, 3 runs (14 atoms, 48 k-points, bands at 86 k-points): 7 to 10 s each on 16 vCPUs (AMD EPYC), summing to 25 s.", "Together these used 31 vCPU-minutes."]}}